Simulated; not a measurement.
{"formula": "Ni2NbAl", "space_group": "Fm-3m", "property": "electron–phonon coupling and superconductivity", "method": {"name": "An attempt at harmonic phonons and their coupling to the electrons by linear response in r²SCAN, without spin–orbit coupling", "program": "dft", "known_error": "In our tests, several metals that have been made had an imaginary phonon in PBEsol, and of the 48 that didn't, three had one in r²SCAN."}, "notes": ["The remaining notes are on the crystal's structure and ground state.", "A real form can lie above another if it is made at high pressure or temperature. DFT can also misrank two forms, as r²SCAN puts rutile above anatase, and hcp Co above bcc."], "structure": {"cell": {"a": 5.948}, "sites": [["Ni", "8c", 0.25, 0.25, 0.25], ["Nb", "4a", 0, 0, 0], ["Al", "4b", 0.5, 0.5, 0.5]], "relaxed_in": "r²SCAN", "starting_structure": "a calculated one from the Materials Project"}, "values": {"electron_phonon_coupling_lambda": null, "superconducting_temperature_K": null}, "measured": ["The measured electron–phonon coupling is 0.52 (quoted by Sreenivasa Reddy and Kanchana, Journal of Alloys and Compounds, 2014).", "The measured superconducting critical temperature is 2.15 K (quoted by Sreenivasa Reddy et al., arXiv:1603.01104, 2016).", "The measured Sommerfeld coefficient is 8 mJ/K² per mole of formula units (quoted by Sreenivasa Reddy et al., arXiv:1603.01104, 2016).", "Another published value of the Sommerfeld coefficient is 11.03 mJ/K² per mole of formula units (quoted by Sreenivasa Reddy et al., arXiv:1603.01104, 2016).", "The coupling isn't measured directly. It is fitted to a tunnelling spectrum, or worked out from the critical temperature with an assumed Coulomb repulsion.", "A measured coefficient includes the enhancement of the electrons' mass by phonons and by spin fluctuations."], "ground_state": {"method": "r²SCAN", "program": "dft", "energy_above_hull_meV_per_atom": 19, "magnetic_order": "none"}, "notes_on_the_results": {"notes": ["No value is given. In r²SCAN it has an imaginary harmonic phonon, of 4.4i meV at q = (0.67, 0.67, 0) in the reciprocal axes of the cell that is given. The crystal may distort, or be held by its atoms' own motion, or the functional may be wrong. A mode this small can also come from too few k-points. In that phonon, Ni has 84% of the atoms' mean square displacement. Of the mean square motion between Ni and its nearest neighbours (Nb and Al), 11% is along the bonds and the rest across them. The run stops at the first phonon past about 2.5i meV, so any that it hadn't reached may be more strongly imaginary.", "The remaining notes are on the crystal's structure and ground state.", "The crystal lies 19 meV per atom above another structure of this formula, one from Alexandria in space group P6_3/mmc."]}, "run_times": {"this_property": ["r²SCAN single point (4 atoms, 6×6×6 k-mesh): 4 s on 4 vCPUs (AMD EPYC).", "r²SCAN relaxation, 2 runs (4 atoms): 6 s (9×9×9 k-mesh, 4 steps) and 12 s (16×16×16 k-mesh, 3 steps) on 4 vCPUs (AMD EPYC).", "r²SCAN DFPT electron–phonon coupling with its ground state, Boltzmann resistivity and Eliashberg equations, stopped early after an imaginary phonon (4 atoms, 9×9×9 k-mesh, 3×3×3 q-mesh): 7.0 min on 16 vCPUs (AMD EPYC).", "Together these used 1.9 vCPU-hours."]}}